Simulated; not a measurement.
{"title": "On InF₃(01-12), one In atom takes 1 PEt₃", "sort": "ligand addition", "process": "A model of a step in thermal atomic layer etching. Materials and reagents are varied systematically, so this pair needn't be a known or workable etch.", "surface": "InF₃(01-12). The reacting atom is one of the top In atoms, chosen for its low coordination. It starts with 6 F as neighbours, of which no F is terminal.", "notation": "Each energy is that of its equation's right side less the left, so it's negative where energy is released. What isn't in square brackets is a gas. PEt₃ is triethylphosphine.", "series": [{"series": "On fluorides and fluorinated surfaces, a metal atom takes 1 PEt₃", "what_changes": "the surface", "here": "InF₃(01-12)"}, {"series": "On InF₃(01-12), one In atom takes 1 of a neutral base", "what_changes": "the ligand", "here": "PEt₃"}, {"series": "On InF₃(01-12), one In atom takes one PEt₃ after another", "what_changes": "their number", "here": 1}], "method": {"slab": "The slab was cut from the crystal, at r²SCAN+rVV10's lattice, as a stoichiometric and nonpolar one whose ending the learned potential PET-MAD chose. Both its sides were relaxed in r²SCAN+rVV10 before its lowest atoms were held. As it relaxed, the face rebuilt itself, so that its top octahedra share edges in pairs, and none has a terminal F. For this record DFT relaxed all but the 24 held atoms of the slab's 96 (In₂₄F₇₂), in a periodic cell of 11.46 by 11.74 Å at 61° (1.17 nm²) that is 30 Å high.", "dft": "Plane-wave PAW DFT in our DFT code, with a cutoff of 570 eV (around which the plane waves fade out), the Γ point alone, Gaussian smearing of 0.02 eV and a dipole correction. Each gas is one molecule in a box, at the same cutoff. Structures were converged on r²SCAN+rVV10's own forces, to 0.03 eV/Å unless a doubt says otherwise, by our optimiser, in which a learned potential only chooses the next point. Each energy is then a single point with a search for lower electronic states, magnetic ones included. The values in HSE06-D3(BJ), rev-vdW-DF2, RPBE and ωB97M-V are such single points on r²SCAN+rVV10's structures, and not those methods' own minima or saddles. RPBE has no dispersion term, so can put a state that dispersion binds, as it does a large adsorbed molecule, far too high.", "search": "Each changed surface was searched with the potential PET-MAD-S 1.6, learned from r²SCAN without spin, with D3(BJ) added, in 144 to 480 relaxations from random starts, short hot dynamics, ligands placed anew and hops of anions. Only forms in which every ligand is whole and bonded to the reacting atom, and no other metal atom has moved by over 1.6 Å, were counted. Those counts include a deeper search, from new starts and with more moves of anions, for the surface without its In atom and 3 F. The vacancy was also searched without the limit on moves, which found nothing over 0.1 eV below the given form. More starts were then made from these states' forms and their relatives' (with other ligands, or more or fewer, on this slab or a like one), and most were first relaxed and ranked with a second learned potential. Such a start led DFT to the given form of [the surface without its In atom and 3 F]. This record's counts and times leave out that ranking, and the starts that weren't kept. Molecules' shapes and spins were searched with the learned potential OrbMol-v2. DFT relaxed the lowest one or few of each, and its own lowest is given. A lower form may exist.", "crystal": "The bulk crystal is InF₃ in the space group R-3c, relaxed in r²SCAN+rVV10, with a 5×5×5 mesh of k-points."}, "known_errors": ["This sort of step hasn't been checked against measurements on surfaces.", "A search with twice the effort and another seed led DFT to a form of one of the changed surfaces over 0.1 eV lower in 11 of 46 repeated cases (by up to 1.33 eV). Those repeats were made without any deeper search. On halides, slabs with 1.5 to 2.1 times the atoms changed 12 cases' energies by 0.076 eV on average (2.1% of their mean size), and by at most 0.22. VASP, on the same structures and where it found the same total moments, changed 26 cases' energies by 0.035 eV on average (1.3% of their mean size), and by at most 0.18. A finer k-mesh changed 24 cases' energies by 0.007 eV on average (0.2% of their mean size), and by at most 0.08.", "With two or more ligands on the atom, one search alone can miss a far lower form. ", "Molecules and crystals passed our check of the changes between like cases, against measured or tabulated enthalpies, which include the vibrations that these energies lack. r²SCAN+rVV10's mean errors, with their shares of the enthalpies' mean size, were 0.17 eV (5%) for 19 sublimations of halides, 0.10 eV (9%) for 13 gaseous dimers and adducts, 0.31 eV (33%) for 9 gas reactions that each exchange two to four F for Cl (half of it from InF₃ alone) and 0.33 eV (35%) for 4 reactions that form gaseous acetylacetonates. In the first two groups its values mostly lie above the enthalpies. On r²SCAN+rVV10's structures the four shares were 4, 8, 50 and 52% in HSE06-D3(BJ); 11, 10, 39 and 46% in rev-vdW-DF2; 43, 42, 41 and 53% in RPBE; 4, 5, 35 and 24% in ωB97M-V.", "Energies are electronic ones, extrapolated to no smearing, with no zero-point, thermal or entropy terms and no spin–orbit coupling. They hold for this slab and coverage, and the slab's size wasn't varied for this case.", "These are differences between minima. No barrier was calculated, nor any decomposition of the ligands, and each gas is the one written molecule, though some would condense or form larger ones."], "values": [{"quantity": "energy to take up the last ligand", "definition": "[the starting surface] + PEt₃ → [the surface with 1 PEt₃ on its In atom]", "eV": {"r²SCAN+rVV10": -1.69, "HSE06-D3(BJ)": -1.72, "rev-vdW-DF2": -1.56, "RPBE": -0.35, "ωB97M-V": -1.59}, "agreement": "The 4 methods with dispersion agree on the sign, and span 0.16 eV, or 9% of r²SCAN+rVV10's value. RPBE, without dispersion, has the same sign as r²SCAN+rVV10."}, {"quantity": "energy for the atom to leave with its ligands", "definition": "[the surface with 1 PEt₃ on its In atom] → [the surface without its In atom and 3 F] + InF₃(PEt₃)", "eV": {"r²SCAN+rVV10": 4.6, "HSE06-D3(BJ)": 4.2, "rev-vdW-DF2": 3.67, "RPBE": 1.45, "ωB97M-V": 4.43}, "agreement": "The 4 methods with dispersion agree on the sign, and span 0.93 eV, or 20% of r²SCAN+rVV10's value. RPBE, without dispersion, has the same sign as r²SCAN+rVV10."}, {"quantity": "energy for the atom to leave as its plain halide", "definition": "[the starting surface] → [the surface without its In atom and 3 F] + InF₃", "eV": {"r²SCAN+rVV10": 4.86, "HSE06-D3(BJ)": 4.41, "rev-vdW-DF2": 3.85, "RPBE": 2.49, "ωB97M-V": 4.68}, "agreement": "The 4 methods with dispersion agree on the sign, and span 1.01 eV, or 21% of r²SCAN+rVV10's value. RPBE, without dispersion, has the same sign as r²SCAN+rVV10."}, {"quantity": "energy of the whole removal from this site", "definition": "[the starting surface] + PEt₃ → [the surface without its In atom and 3 F] + InF₃(PEt₃)", "eV": {"r²SCAN+rVV10": 2.91, "HSE06-D3(BJ)": 2.49, "rev-vdW-DF2": 2.1, "RPBE": 1.1, "ωB97M-V": 2.84}, "agreement": "The 4 methods with dispersion agree on the sign, and span 0.81 eV, or 28% of r²SCAN+rVV10's value. RPBE, without dispersion, has the same sign as r²SCAN+rVV10."}, {"quantity": "energy of the whole removal from the bulk crystal", "definition": "[one In atom's share of the bulk crystal] + PEt₃ → InF₃(PEt₃)", "eV": {"r²SCAN+rVV10": 1.72, "HSE06-D3(BJ)": 1.41, "rev-vdW-DF2": 1.19, "RPBE": 0.55, "ωB97M-V": 1.68}, "agreement": "The 4 methods with dispersion agree on the sign, and span 0.53 eV, or 31% of r²SCAN+rVV10's value. RPBE, without dispersion, has the same sign as r²SCAN+rVV10."}], "states": {"about": "All of these are r²SCAN+rVV10's, unless a key names another method. An atom's number is its place in the cell, and a bonded neighbour is any atom within about 1.3 times the sum of the covalent radii. A slab's gap and edges are those of the whole thin slab at its k-points, surface states and underside included, so they aren't the material's own. Where a molecule has no bound empty level, its LUMO is a state of its box. The dipole is the whole cell's, and is positive where its positive end is on top. Numbers differ from state to state. Positions are those of the reacting atom, its ligands and their bonded neighbours, or of the atoms around a vacancy, with the vacuum along +z.", "each": [{"state": "the starting surface", "formula": "In₂₄F₇₂", "bonded_neighbours_Å": {"In22": "F41 2.08, F42 2.08, F74 2.09, F86 2.09, F88 2.10, F91 2.13"}, "bonds_that_tie_it_to_the_surface_Å": {"In22": [2.08, 2.08, 2.09, 2.09, 2.1, 2.13]}, "bader_charges_e": {"In22": 2.23}, "gap_eV": {"r²SCAN+rVV10": 4.75, "HSE06-D3(BJ)": 6.19}, "band_edges_from_the_vacuum_eV": {"r²SCAN+rVV10": {"highest_filled": -9.62, "lowest_empty": -4.87}, "HSE06-D3(BJ)": {"highest_filled": -10.73, "lowest_empty": -4.55}}, "dipole_e_Å": -0.01, "positions_Å": "In22 2.01 -0.08 14.93; F41 0.46 1.10 15.64; F42 1.37 0.62 13.08; F74 3.32 1.38 15.64; F86 3.42 -1.03 13.72; F88 0.45 -1.48 14.90; F91 3.22 -1.28 16.20"}, {"state": "the surface with 1 PEt₃ on its In atom", "formula": "In₂₄PC₆H₁₅F₇₂", "other_starts_relaxed_by_dft_lie_higher_by_eV": [0.0, 0.08, 0.08], "bonded_neighbours_Å": {"In22": "F86 2.06, F42 2.10, F41 2.11, F88 2.12, F74 2.15, P97 2.61"}, "bonds_that_tie_it_to_the_surface_Å": {"In22": [2.06, 2.1, 2.11, 2.12, 2.15]}, "ligands'_bonds_to_metal_atoms_Å": ["PEt₃: P97–In22 2.61"], "rise_from_its_starting_place_Å": 0.23, "bader_charges_e": {"In22": 2.0, "P97": 1.66, "sum over the ligands": 0.43}, "gap_eV": {"r²SCAN+rVV10": 3.17, "HSE06-D3(BJ)": 4.02}, "band_edges_from_the_vacuum_eV": {"r²SCAN+rVV10": {"highest_filled": -6.8, "lowest_empty": -3.63}, "HSE06-D3(BJ)": {"highest_filled": -7.34, "lowest_empty": -3.32}}, "dipole_e_Å": 0.75, "positions_Å": "In22 1.84 -0.12 15.17; F41 0.06 0.97 15.53; F42 1.42 0.50 13.20; F74 3.26 1.47 15.48; F86 3.37 -1.12 14.21; F88 0.38 -1.64 14.92; P97 2.08 -0.13 17.76; C98 0.80 0.96 18.49; C99 -0.62 0.40 18.52; C100 3.67 0.61 18.31; C101 3.70 2.13 18.39; C102 1.97 -1.73 18.64; C103 0.93 -2.70 18.09; H104 1.15 1.18 19.51; H105 0.84 1.89 17.93; H106 -1.31 1.18 18.86; H107 -0.70 -0.44 19.21; H108 -0.95 0.07 17.54; H109 4.42 0.23 17.62; H110 3.88 0.17 19.28; H111 3.11 2.51 19.23; H112 3.31 2.60 17.49; H113 4.73 2.47 18.53; H114 1.80 -1.49 19.69; H115 2.97 -2.16 18.54; H116 -0.08 -2.30 18.14; H117 0.95 -3.63 18.65; H118 1.15 -2.93 17.05"}, {"state": "PEt₃", "formula": "PC₆H₁₅", "other_starts_relaxed_by_dft_lie_higher_by_eV": [0.1], "bader_charges_e": {"P1": 1.51}}, {"state": "the surface without its In atom and 3 F", "formula": "In₂₃F₆₉", "other_starts_relaxed_by_dft_lie_higher_by_eV": [0.22, 0.49, 0.71, 0.75], "bonded_neighbours_Å": {"F41": "In21 2.05, In8 2.10", "In21": "F40 1.93, F34 2.05, F41 2.05, F81 2.09, F69 2.09", "F40": "In21 1.93", "F84": "In9 2.07, In23 2.17", "F72": "In20 2.10, In17 2.14", "In23": "F59 2.07, F75 2.09, F68 2.10, F87 2.10, F74 2.15, F84 2.17", "F87": "In23 2.10, In9 2.14", "In9": "F84 2.07, F77 2.09, F82 2.10, F88 2.10, F43 2.10, F87 2.14"}, "gap_eV": {"r²SCAN+rVV10": 3.93, "HSE06-D3(BJ)": 5.39}, "dipole_e_Å": -0.36, "positions_Å": "In9 -5.19 -0.58 14.92; In21 -0.12 1.24 14.42; In23 -7.16 -3.26 14.96; F40 -0.06 1.31 16.34; F41 1.30 0.51 13.12; F72 3.00 3.24 15.85; F84 -6.94 -1.30 14.07; F87 -6.02 -2.05 16.24"}, {"state": "InF₃(PEt₃)", "formula": "InPC₆H₁₅F₃", "other_starts_relaxed_by_dft_lie_higher_by_eV": [0.1], "bonded_neighbours_Å": {"In1": "F3 1.97, F4 1.97, F2 1.97, P5 2.58"}, "bader_charges_e": {"In1": 1.87, "F2": -0.75, "F3": -0.75, "F4": -0.75, "P5": 1.65}, "homo_lumo_gap_eV": {"r²SCAN+rVV10": 5.69, "HSE06-D3(BJ)": 6.62}, "positions_Å": "In1 7.08 10.22 10.21; F2 6.30 8.48 9.73; F3 6.50 11.71 9.06; F4 7.06 10.63 12.13; P5 9.58 9.88 9.68; C6 10.02 8.11 9.74; C7 9.29 7.26 8.70; C8 10.68 10.72 10.86; C9 10.45 10.27 12.31; C10 10.03 10.50 8.02; C11 8.88 10.43 7.01; H12 11.11 8.03 9.64; H13 9.77 7.77 10.75; H14 9.53 6.21 8.85; H15 9.59 7.53 7.69; H16 8.21 7.37 8.80; H17 10.47 11.79 10.76; H18 11.71 10.55 10.55; H19 9.41 10.40 12.60; H20 11.08 10.85 12.98; H21 10.71 9.22 12.44; H22 10.91 9.94 7.68; H23 10.35 11.54 8.16; H24 8.51 9.42 6.88; H25 9.22 10.80 6.04; H26 8.04 11.06 7.33"}, {"state": "InF₃", "formula": "InF₃", "bonded_neighbours_Å": {"In1": "F4 1.92, F3 1.92, F2 1.92"}, "bader_charges_e": {"In1": 2.05, "F4": -0.68}}]}, "run_times": ["r²SCAN+rVV10 relaxation in our DFT code, with the learned potential PET-MAD choosing the steps, 15 runs (92 to 118 atoms): 27 to 253 s each on 16 vCPUs (AMD EPYC, AMD EPYC 9755, Intel Xeon).", "r²SCAN+rVV10 single point in our DFT code, with a search for lower electronic states, 15 runs (92 to 118 atoms): 34 to 120 s each on 16 vCPUs (AMD EPYC, AMD EPYC 9755, Intel Xeon, Intel Xeon 6975P-C).", "search for low forms with the learned potential PET-MAD and D3(BJ), 5 runs (92 to 118 atoms): 1,005 to 2,732 s each on 16 vCPUs (AMD EPYC, Intel Xeon).", "search for low forms with the learned potential PET-MAD and D3(BJ) (96 atoms): 1,426 s on 32 vCPUs (AMD EPYC).", "rev-vdW-DF2 single point in our DFT code, with a search for lower electronic states, 4 runs (92 to 118 atoms): 29 to 76 s each on 16 vCPUs (AMD EPYC, AMD EPYC 9755, Intel Xeon 6975P-C).", "RPBE single point in our DFT code, with a search for lower electronic states, 4 runs (92 to 118 atoms): 19 to 54 s each on 16 vCPUs (AMD EPYC, AMD EPYC 9755).", "HSE06-D3(BJ) single point in our DFT code, with a search for lower electronic states, 2 runs (92 to 96 atoms): 15 s each on one H200.", "ωB97M-V single point in our DFT code, with a search for lower electronic states, 2 runs (92 to 96 atoms): 20 to 52 s each on one H200.", "HSE06-D3(BJ) single point in our DFT code, with a search for lower electronic states, 2 runs (92 to 118 atoms): 12 to 16 s each on one H100.", "ωB97M-V single point in our DFT code, with a search for lower electronic states, 2 runs (92 to 118 atoms): 25 to 32 s each on one H100.", "search for a molecule's low forms with the learned potential OrbMol-v2, 3 runs (4 to 26 atoms): 20 to 78 s each on 8 vCPUs (AMD EPYC, Intel Xeon).", "r²SCAN+rVV10 relaxation of a molecule in our DFT code, with the learned potential OrbMol-v2 choosing the steps, 5 runs (4 to 26 atoms): 20 to 104 s each on 16 vCPUs (AMD EPYC, Intel Xeon).", "r²SCAN+rVV10 single point of a molecule in our DFT code, with a search for lower electronic states, 3 runs (4 to 22 atoms): 34 to 63 s each on 8 vCPUs (AMD EPYC).", "rev-vdW-DF2 single point of a molecule in our DFT code, with a search for lower electronic states, 2 runs (4 to 22 atoms): 21 to 40 s each on 8 vCPUs (AMD EPYC).", "RPBE single point of a molecule in our DFT code, with a search for lower electronic states, 2 runs (4 to 22 atoms): 11 to 18 s each on 8 vCPUs (AMD EPYC).", "HSE06-D3(BJ) single point of a molecule in our DFT code, with a search for lower electronic states (22 atoms): 15 s on one H200.", "ωB97M-V single point of a molecule in our DFT code, with a search for lower electronic states (22 atoms): 21 s on one H200.", "r²SCAN+rVV10 single point of a molecule in our DFT code, with a search for lower electronic states, 2 runs (26 atoms): 89 to 133 s each on 16 vCPUs (Intel Xeon).", "rev-vdW-DF2 single point of a molecule in our DFT code, with a search for lower electronic states (26 atoms): 33 s on 16 vCPUs (AMD EPYC).", "RPBE single point of a molecule in our DFT code, with a search for lower electronic states (26 atoms): 39 s on 16 vCPUs (Intel Xeon).", "HSE06-D3(BJ) single point of a molecule in our DFT code, with a search for lower electronic states (26 atoms): 13 s on one H100.", "ωB97M-V single point of a molecule in our DFT code, with a search for lower electronic states (26 atoms): 22 s on one H100.", "HSE06-D3(BJ) single point of a molecule in our DFT code, with a search for lower electronic states (4 atoms): 23 s on 8 vCPUs (AMD EPYC).", "ωB97M-V single point of a molecule in our DFT code, with a search for lower electronic states (4 atoms): 58 s on 8 vCPUs (AMD EPYC).", "r²SCAN+rVV10 single point of the bulk crystal in our DFT code, with a search for lower electronic states (8 atoms): 4 s on 16 vCPUs (AMD EPYC).", "rev-vdW-DF2 single point of the bulk crystal in our DFT code, with a search for lower electronic states (8 atoms): 5 s on 16 vCPUs (AMD EPYC).", "RPBE single point of the bulk crystal in our DFT code, with a search for lower electronic states (8 atoms): 4 s on 16 vCPUs (AMD EPYC).", "HSE06-D3(BJ) single point of the bulk crystal in our DFT code, with a search for lower electronic states (8 atoms): 83 s on 16 vCPUs (AMD EPYC).", "ωB97M-V single point of the bulk crystal in our DFT code, with a search for lower electronic states (8 atoms): 22 s on one H200."]}